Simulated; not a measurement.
{"formula": "GdYRu2Si4", "space_group": "Pm", "property": "relaxed structure and formation energy", "method": {"name": "r²SCAN", "program": "dft", "known_error": "On alloys and other crystals with few anions or none in our tests, it missed measured formation enthalpies by 0.05 eV per atom and volumes by 1.5% on average. Its competing phases and elements may have used any of our builds. Put on one zero, their energies agreed within 0.13 meV per atom in nine of ten, but about one magnetic run in fifty ended in another state."}, "notes": ["A learned potential took the relaxation's first steps, and DFT finished it. No distortion of lower symmetry was looked for, except any that an order of spins or orbitals brings, so the crystal may be unstable against one.", "The hull is built from a list of measured and predicted phases of these elements, in the same method. Most of those were relaxed by a learned potential and then loosely by DFT, which in a few left the potential's cell as it was.", "In our tests the cohesive energies of 22 transition metals missed by 0.4 eV per atom on average, and a compound carries its elements' errors in proportion.", "The states at the Fermi level are averaged over about 0.1 eV.", "A label such as Ru1 counts that element's sites, in the structure's order.", "Our list of phases has no other structure of this formula, so none was compared.", "r²SCAN can choose the wrong magnetic order in a metal."], "caution": "Some of these results are doubtful; see the notes after them.", "structure": {"cell": {"a": 4.426, "b": 4.008, "c": 8.173, "beta": 101.72}, "sites": [["Gd", "1a", 0, 0, 0], ["Y", "1b", 0.1663, 0.5, 0.4023], ["Ru", "1a", 0.6996, 0, 0.5855], ["Ru", "1b", 0.465, 0.5, 0.8141], ["Si", "1a", 0.2472, 0, 0.6905], ["Si", "1a", 0.6165, 0, 0.2914], ["Si", "1b", 0.5485, 0.5, 0.1095], ["Si", "1b", 0.9176, 0.5, 0.7093]], "relaxed_in": "r²SCAN", "before_relaxation": {"source": "a calculated one from the Open Quantum Materials Database", "space_group": "Pm", "cell": {"a": 4.446, "b": 4.011, "c": 8.204, "beta": 101.54}, "sites": [["Gd", "1a", 0, 0, 0], ["Y", "1b", 0.164, 0.5, 0.3995], ["Ru", "1a", 0.6995, 0, 0.5838], ["Ru", "1b", 0.4643, 0.5, 0.8138], ["Si", "1a", 0.2453, 0, 0.6874], ["Si", "1a", 0.6162, 0, 0.2889], ["Si", "1b", 0.5469, 0.5, 0.1094], ["Si", "1b", 0.9188, 0.5, 0.7103]]}}, "values": {"formation_energy_eV_per_atom": -0.888, "energy_above_hull_meV_per_atom": 0, "cohesive_energy_eV_per_atom": 5.81, "band_gap_eV": 0.0, "states_at_fermi_level_per_eV_per_atom": 0.38, "unenhanced_sommerfeld_coefficient_mJ_per_K2_per_mol_of_atoms": 0.9, "density_g_per_cm3": 6.56, "volume_Å3_per_atom": 17.74, "magnetic_order": "ferromagnetic", "kind_of_order_is_decided_in_this_method": false, "net_moment_μB_per_formula_unit": 7.19, "dimensions_of_bonding": 3, "is_polar": true, "nearest_neighbours_Å": {"Ru–Si": 2.33, "Y–Si": 2.94, "Gd–Si": 2.95}, "neighbours": {"Gd": "9 Si at 2.95 to 3.24 Å, 5 Ru (2 at 3.24, 1 at 3.38 and 2 at 3.44 Å) and 2 Y at 3.79 Å [1 more Si at 3.75 Å]", "Y": "9 Si at 2.94 to 3.25 Å, 5 Ru (2 at 3.22, 1 at 3.36 and 2 at 3.43 Å) and 2 Gd at 3.79 Å [1 more Si at 3.74 Å]", "Ru1": "5 Si (1 at 2.33, 3 at 2.36 and 1 at 2.40 Å), 2 Ru at 3.06 Å, 4 Y (2 at 3.22 and 2 at 3.43 Å) and 1 Gd at 3.38 Å", "Ru2": "5 Si at 2.33 to 2.40 Å, 2 Ru at 3.06 Å, 4 Gd (2 at 3.24 and 2 at 3.44 Å) and 1 Y at 3.36 Å", "Si1": "4 Ru (1 at 2.33, 2 at 2.36 and 1 at 2.40 Å), 2 Si at 2.50 Å, 1 Gd at 2.95 Å and 2 Y at 3.06 Å", "Si2": "1 Ru at 2.36 Å, 2 Si at 2.48 Å, 4 Y (2 at 3.09 and 2 at 3.14 Å) and 2 Gd at 3.19 and 3.24 Å", "Si3": "1 Ru at 2.37 Å, 2 Si at 2.48 Å, 4 Gd (2 at 3.09 and 2 at 3.13 Å) and 2 Y at 3.20 and 3.25 Å", "Si4": "4 Ru (1 at 2.33, 2 at 2.36 and 1 at 2.40 Å), 2 Si at 2.50 Å, 1 Y at 2.94 Å and 2 Gd at 3.07 Å"}, "lowest_mixture_of_other_formulas": [{"formula": "GdRuSi2", "space_group": "P2_1/m", "share_of_atoms": 0.5, "formation_energy_eV_per_atom": -0.876, "structure_is_by_analogy": true}, {"formula": "YRuSi2", "space_group": "P2_1/m", "share_of_atoms": 0.5, "formation_energy_eV_per_atom": -0.899, "structure_is_by_analogy": true}], "energy_above_that_mixture_meV_per_atom": 0}, "notes_on_the_results": {"notes": ["The formation energy is relative to ferromagnetic hcp Gd, hcp Y (ferromagnetic in r²SCAN, unlike the real metal; the moments lower that metal by about 40 meV per Y atom), hcp Ru and diamond Si.", "The magnetic order is undecided, since the lowest states are too close to rank with confidence."]}, "run_times": {"relaxation_and_ground_state": ["The learned potential PET-OMat, first guess at the structure, which DFT may not use (8 atoms): 12 s on 4 vCPUs (AMD EPYC).", "r²SCAN single point, 6 runs (8 atoms, spin-polarised): from 8 s (60 k-points) to 14 s (252 k-points, light settings) on 4 vCPUs (AMD EPYC), summing to 73 s.", "r²SCAN single point, 11 runs (spin-polarised): from 6 s (8 atoms, 294 k-points, light settings) to 57 s (16 atoms, 300 k-points) on 16 vCPUs, summing to 3.6 min.", "r²SCAN relaxation (8 atoms, 270 k-points, spin-polarised, 7 steps): 17 s on 16 vCPUs (AMD EPYC).", "r²SCAN single point with band energies (8 atoms, 600 k-points, bands at 450 k-points, spin-polarised): 2.3 min on 16 vCPUs (Intel Xeon).", "Together these used 1.7 vCPU-hours."]}}